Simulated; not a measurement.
{"film": "amorphous In₂O₃", "defect": "one added H", "method": "Plane-wave PAW DFT in VASP 6.6.1, with the potentials In_d, Ga_d_GW, Zn, O and H, at 450 eV, in a periodic amorphous cell of about 72 metal atoms, made self-consistent at the one k-point (¼, ¼, ¼). Each run begins with a rough one in PBEsol, which in a charged cell gives a BRMIX warning, as it starts from neutral atoms. Every run is a single point at a structure that r²SCAN relaxed in our DFT code, in a cell that a learned potential had quenched. A defect's structure is a minimum from a search about one site. It needn't be the lowest there, nor its charge the stable one. The cell has one defect for about 100 O, and a uniform background cancels any charge. Its O are matched to the perfect film's by the least movement, which also names any vacant site, and a distance from the defect is from the nearest of that site and its H. r²SCAN and LAK are meta-GGAs, and HSE06 is a screened hybrid. A shift is a core electron's binding energy, as XPS sees it, less its element's mean in the perfect cell. An initial-state shift has no hole, and is that of the depth of r²SCAN's 1s level, for the metals too. A shift with the hole comes from the cost in total energy of taking an electron from one atom's O 1s, In 3d, Ga 2p or Zn 2p shell and out of the cell, while the valence electrons relax, without spin, and the atoms and the other core electrons are held. That cost less the 1s level's depth is set against its mean over eight O, or two atoms of that metal, drawn at random from the perfect cell, and the difference is added to the initial-state shift. A defect's cell is aligned with the perfect one on the levels of the half of the atoms that lie furthest from the defect. The atoms described are any hydroxyl's O, the nearest metal to any H on metal and, where electrons are trapped, the nearby metal or pair of metals whose spheres gain most s electrons in r²SCAN. Beside an H, those must also match the metals that hold the electrons in our DFT code. If that leaves no O or no metal, the most changed one is added, which is that within 4 Å whose 1s level the defect moves most, up or down. In, Ga and Zn count as bonded to O within 2.65, 2.35 and 2.5 Å, and to H within 2.45, 2.2 and 2.25, and H to O within 1.3.", "film's_making": "The film is modelled by 7 cubic, periodic and stoichiometric cells of 180 atoms, with no surface and no hydrogen of their own. A learned potential cooled each from a melt, at 30 K/ps from 1,900 to 700 K, at no pressure. Most compositions were cooled more slowly, but those like this one then tend to crystallise. 5 more of this film's cells were dropped for beginning to crystallise. r²SCAN relaxed the cells to zero pressure, though a cube keeps a shear stress of about 1 GPa, and aged them: it put a vacancy (neutral, and +2) or a proton at each O, or a hydride beside each metal atom, relaxed, undid that and relaxed again, and kept any form that was over 0.04 eV lower with no O–O or metal–metal bond. A wider search can still find lower ones. A sputtered or ALD film isn't made so, and its structure may differ.", "known_errors": "An initial-state shift can have the wrong sign beside a defect: in our first 450 or so defects, r²SCAN's hole added 0.4 to 1.0 eV at a hydroxyl, and took 0.3 to 1.0 eV from a metal with trapped electrons, 0.2 ± 0.1 from a hydride's metal and 0.1 ± 0.2 from an O beside a vacancy. Beside a charged defect that was alone, with no free carriers, the shifts would be roughly 0.2 eV higher for each positive charge and lower for each negative one, which can be 100% of them, and that isn't added. The few drawn atoms leave the zero of the shifts with a hole unsure by about 0.04 eV, or 8% of a shift of 0.5 eV. In five defects' cells, a cutoff of 600 eV or four k-points moved r²SCAN's shifts by at most 0.01 eV, or 2% of their mean size. Between gases, such shifts were within about 5% of those of PySCF with all electrons, though each metal had only two or three gases. No larger cell was tried, and no second code has repeated a film.", "lab_check": "Against hydroxyls' measured O 1s shifts in eight crystalline hydroxides and oxyhydroxides, r²SCAN's were 14% (0.16 eV) off on average, mostly too small, which passes our bar of 25%. LAK's and HSE06's were 12% off. In amorphous InGaZnO₄, ZnGa₂O₄ and ZnAl₂O₄, seven separations of O 1s from a metal's line, less the same in that metal's own oxide, were 92% (0.23 eV) off in r²SCAN, which misses that bar, though the sources themselves scatter by 0.1 to 0.3 eV. The shifts of metal–metal bonds in GaSe and InSe had the right sign and were 33% too small, but are too few for a test. No shift at a vacancy or a hydride was checked.", "series": "XPS shifts: added H atoms in amorphous In₂O₃", "cell": {"name": "cell 3, site 75", "atoms_with_no_defect": "In72 O108", "side_Å": 13.46, "film's_density_g/cm³": 6.77}, "charge": "−1", "hydrogen_is": "a hydroxyl", "atoms_within_4_Å_of_the_defect_or_described_below,_by_their_numbers_in_this_cell,_xyz_in_Å": "H 180: 0.00 0.00 0.00; O 75: 0.52 0.56 -0.63; O 72: -1.12 -1.01 0.88; In 50: -1.01 2.32 -0.76; In 16: 2.69 0.25 0.13; In 6: 0.49 -0.30 -2.73; O 117: 2.05 -1.96 0.21; In 33: 0.15 -2.77 0.61; O 149: 1.95 0.46 2.05; O 116: -1.09 2.31 1.34; In 64: -3.00 -0.79 0.01; O 110: -2.80 1.08 -1.21; In 11: 0.56 1.88 2.68; In 44: -1.29 -1.35 2.97; O 173: -0.57 0.45 3.74; O 151: -1.01 0.87 -3.57; O 114: 1.97 1.13 -3.08; O 174: 0.43 3.35 -1.87; In 47: -1.35 -2.45 -2.67; O 143: 0.89 -2.25 3.07; O 138: -0.88 -3.75 -0.96", "about_this_form": ["A wider search in r²SCAN has since found a lower form at this site and charge.", "In r²SCAN this form's highest filled level lies over the conduction edge or within 0.3 eV of it, so in a larger cell the band may take its electrons.", "Its H is bonded as at charge +1, and metals nearby trap the two further electrons. Except in Ga-rich films with no In, such forms nearly always lie over their site's form at +1 in HSE06, even with the Fermi level at the conduction edge.", "The film doesn't go back once this defect is undone, so its changes include a lasting rearrangement."], "atoms": [{"line": "O 1s of atom 75", "is": "a hydroxyl's O", "neighbours_(and_how_many_O_each_metal_has)": "In at 2.27 Å (4 O), In at 2.32 Å (5 O), In at 2.34 Å (5 O); H at 0.993 Å", "from_the_defect_Å": 0.99, "in_the_perfect_film": "In at 2.15 Å (5 O), In at 2.23 Å (5 O), In at 2.24 Å (6 O), In at 2.24 Å (5 O)", "moved_from_there_Å": 0.86, "initial-state_shift_in_r²SCAN_eV": 0.9, "of_which_the_change_from_the_perfect_film_eV": 0.68, "shift_with_the_hole_eV": {"r²SCAN": 1.33, "LAK": 1.46, "HSE06": 1.31}}, {"line": "In 3d of atom 47", "is": "a metal with a share of the trapped electrons", "neighbours": "O at 2.10, 2.18, 2.19 and 2.25 Å; nearest metal In at 2.83 Å", "from_the_defect_Å": 3.87, "in_the_perfect_film": "O at 2.06, 2.08, 2.08, 2.17 and 2.22 Å; nearest metal In at 3.00 Å", "moved_from_there_Å": 0.18, "s_electrons_gained_in_r²SCAN": 0.11, "initial-state_shift_in_r²SCAN_eV": 0.24, "of_which_the_change_from_the_perfect_film_eV": 0.11, "shift_with_the_hole_eV": {"r²SCAN": -0.3, "LAK": -0.36, "HSE06": -0.35}}, {"line": "In 3d of atom 6", "is": "a metal with a share of the trapped electrons", "neighbours": "O at 2.08, 2.09, 2.27 and 2.31 Å; nearest metal In at 2.83 Å", "from_the_defect_Å": 2.79, "in_the_perfect_film": "O at 2.02, 2.11, 2.15, 2.16 and 2.29 Å; nearest metal In at 3.15 Å", "moved_from_there_Å": 0.91, "s_electrons_gained_in_r²SCAN": 0.09, "initial-state_shift_in_r²SCAN_eV": 0.24, "of_which_the_change_from_the_perfect_film_eV": 0.11, "shift_with_the_hole_eV": {"r²SCAN": -0.26, "LAK": -0.32, "HSE06": -0.31}}], "other_atoms_within_4_Å": {"columns": "the atom (and its neighbours), its distance from the defect in Å, its initial-state shift in r²SCAN, and the change in that from the perfect film, in eV", "rows": ["O 72 (In3, was In4) 1.74 0.43 -0.07", "In 50 (5 O, was 4 O) 2.64 0.02 -0.32", "In 16 (5 O, was 6 O) 2.71 0.37 0.36", "O 117 (In4) 2.84 0.53 0.29", "In 33 (6 O) 2.84 0.28 0.18", "O 149 (In3) 2.86 -0.11 0.08", "O 116 (In3) 2.88 -0.34 -0.48", "In 64 (5 O) 3.10 0.16 -0.13", "O 110 (In4) 3.24 0.47 -0.19", "In 11 (6 O, was 5 O) 3.32 0.02 0.07", "In 44 (6 O) 3.51 0.20 -0.15", "O 173 (In3) 3.81 -0.55 0.04", "O 151 (In3) 3.81 -0.53 -0.65", "O 114 (In3) 3.83 -0.45 -0.35", "O 174 (In3, was In4) 3.86 -0.66 -0.74", "O 143 (In4) 3.91 -0.15 0.10", "O 138 (In4, was In3) 3.97 0.05 0.15"]}, "initial-state_shifts_in_r²SCAN_of_the_cell's_107_O_other_than_a_hydroxyl's": {"mean_change_from_the_perfect_film_of_the_11_within_4_Å_eV": -0.16, "greatest_eV": {"here": 0.9, "at_the_same_sites_in_the_perfect_film": 0.77}, "number_over_+0.8_eV": {"here": 2, "at_the_same_sites_in_the_perfect_film": 0}}, "rough_addition_to_the_shifts_beside_the_defect_if_it_were_alone,_with_no_background_or_free_carriers,_as_a_point_charge_in_the_film's_calculated_static_permittivity_eV": -0.16, "mean_seconds_for_one_hole_on_16_vCPUs,_with_the_last_two_starting_from_r²SCAN's_orbitals": {"the start in PBEsol": 220, "r²SCAN": 317, "LAK": 475, "HSE06": 1956}, "run_times": ["r²SCAN ground state, with core levels and field gradients, in VASP, 2 runs (180 to 181 atoms): 461 to 675 s each on 16 vCPUs (Intel Xeon).", "single points with a core hole in r²SCAN, then LAK, then HSE06, in VASP, 3 runs (181 atoms): 2,086 to 4,619 s each on 16 vCPUs (AMD EPYC, Intel Xeon).", "LAK ground state, with core levels and field gradients, in VASP (181 atoms): 719 s on 16 vCPUs (AMD EPYC).", "HSE06 ground state, with core levels and field gradients, in VASP (181 atoms): 3,661 s on 16 vCPUs (AMD EPYC)."]}